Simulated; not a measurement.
{"formula": "Zr2Co3Ga5", "space_group": "Ibam", "property": "Bader charges", "method": {"name": "r²SCAN, with Bader's analysis of the density", "program": "our DFT code", "known_error": "In our tests on over 100 crystals, our DFT code's and VASP's mean charges of an element differed by 0.01 e in the median, and by about 0.3 e at most, in perchlorates, where our DFT code's match a calculation with all the electrons."}, "notes": ["Sites are numbered by element in the order of the structure's list, and are given only where an element's atoms differ by 0.05 e or more.", "A Bader charge is not an oxidation state: in a salt it's usually smaller, and in an alloy it also counts how the atoms share the space.", "Our own script averages the atoms' charges, and gives any maximum of the density on a bond between two like atoms of a non-metal or metalloid to those atoms.", "Electrons between the atoms, as in an electride, count as an atom's unless the density has a maximum there.", "The remaining notes are on the crystal's structure and ground state.", "r²SCAN puts the magnetic metals Cr, Fe and Co too low in energy beside many of their compounds, so one that has been made can seem unstable, most of all where that element is among its competing phases.", "r²SCAN can give a metal moments that are too large, or that the real one lacks, and can choose the wrong order."], "caution": "The crystal's structure or ground state is in some doubt; see the notes after the results.", "structure": {"cell": {"a": 9.282, "b": 12.238, "c": 5.272}, "sites": [["Zr", "8j", 0.2233, 0.35, 0], ["Co", "4a", 0, 0, 0.25], ["Co", "8j", 0.0786, 0.6512, 0], ["Ga", "4b", 0.5, 0, 0.25], ["Ga", "8g", 0, 0.2008, 0.25], ["Ga", "8j", 0.1885, 0.0841, 0]], "relaxed_in": "r²SCAN", "starting_structure": "a calculated one from the Alexandria database"}, "values": {"mean_charges_e": {"Zr": 1.57, "Co": -0.61, "Ga": -0.27}, "charges_of_unlike_sites_e": {"Co1": -0.27, "Co2": -0.77, "Ga1": -0.07, "Ga2": -0.27, "Ga3": -0.36}, "mean_basin_volumes_Å3": {"Zr": 14.8, "Co": 14.1, "Ga": 15.5}}, "ground_state": {"method": "r²SCAN", "program": "our DFT code", "energy_above_hull_meV_per_atom": 51, "magnetic_order": "ferromagnetic", "kind_of_order_is_decided_in_this_method": false}, "notes_on_the_results": {"notes": ["The remaining notes are on the crystal's structure and ground state.", "The magnetic order is undecided, since the lowest states are too close to rank with confidence."]}, "run_times": {"this_property": ["Our DFT code, r²SCAN single point with Bader charges (20 atoms, 288 k-points, spin-polarised): 75 s on 16 vCPUs (Intel Xeon)."]}}